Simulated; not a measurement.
{"formula": "PtBi2", "space_group": "Pa-3", "property": "electric field gradients and quadrupole couplings", "method": {"name": "r²SCAN+rVV10", "program": "dft", "known_error": "These runs use's own PAW data, which differ from the ground state's."}, "notes": ["Spin–orbit coupling is left out, which can move the gradients at and beside Pt and Bi. In our tests it moved some heavy elements' by next to nothing, and Bi's in Bi₂Se₃ by over half.", "We haven't compared a gradient at Pt with measurement, so the known error doesn't cover it.", "The remaining notes are on the crystal's structure and ground state.", "A real form can lie above another if it is made at high pressure or temperature. DFT can also misrank two forms, as r²SCAN puts rutile above anatase, and hcp Co above bcc."], "caution": "Some of these results are doubtful; see the notes after them.", "values": {"sites": {"Pt": {"Vzz_1e21_V_per_m2": -3.07, "asymmetry": 0.0}, "Bi": {"Vzz_1e21_V_per_m2": 8.66, "asymmetry": 0.0, "Vzz_axis": "along ⟨111⟩ (towards a neighbouring Bi)", "isotope": "209Bi", "quadrupole_coupling_size_MHz": 88.3, "highest_NQR_line_MHz": 14.7}}}, "structure": {"cell": {"a": 6.734}, "sites": [["Pt", "4a", 0, 0, 0], ["Bi", "8c", 0.3709, 0.3709, 0.3709]], "relaxed_in": "r²SCAN+rVV10", "starting_structure": "a measured one from the Crystallography Open Database"}, "ground_state": {"method": "r²SCAN+rVV10", "program": "dft", "energy_above_hull_meV_per_atom": 7, "magnetic_order": "none"}, "notes_on_the_results": {"notes": ["The gradients are for atoms at rest. Vzz is the tensor's principal value of largest size. A coupling is the size of eQVzz/h, for the isotope's tabulated quadrupole moment Q (Stone, IAEA, INDC(NDS)-0833, 2021, and for Bi arXiv:2503.19488).", "Among the atoms of Bi, Vzz lies along 4 different directions.", "By Löwdin's projections in the DFT code, Bi's p orbital along the axis of Vzz holds 0.99 electrons, and the two across it 1.09 each on average. These counts move charge from anions to cations, so they compare only between sites with like neighbours, and to about 0.03 electron. In our tests an imbalance of under 0.2 electron followed the gradient poorly.", "The gradient at Pt is what is left of large parts that cancel.", "At Pt, a coarser mesh of k-points may change the gradient by up to a quarter, or by 0.04 × 10²¹ V/m² where it is small.", "The remaining notes are on the crystal's structure and ground state.", "The crystal lies 7 meV per atom above another structure of this formula, one from the Materials Project in space group Pbca.", "Spin–orbit coupling takes the ground state's density of states at the Fermi level from 0.27 to 0.20 per eV per atom."]}, "run_times": {"this_property": ["r²SCAN+rVV10 single point with electric field gradients (12 atoms, 686 k-points): 81 s on 4 vCPUs (Intel Xeon).", "r²SCAN+rVV10 single point with electric field gradients on a coarser k-mesh as a check (12 atoms, 432 k-points): 14 s on 4 vCPUs (AMD EPYC).", "r²SCAN+rVV10 single point (12 atoms, 432 k-points): 10 s on 16 vCPUs (AMD EPYC).", "Together these used 9.0 vCPU-minutes."]}}